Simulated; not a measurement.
{"material": "RhGe on GaP(001)", "family": "semiconductors under one contact", "design": {"semiconductor": "GaP", "face": "(001)", "contact": "RhGe"}, "name": "RhGe on GaP(001)", "semiconductor": "GaP", "semiconductor_face": "(001)", "contact": "RhGe", "contact_structure": "MnP type", "contact_space_group": "Pnma", "spin": "none, so any magnetic order is left out", "terminating_element": null, "segregated_element": null, "method": "Periodic cells of alternating semiconductor and contact, each with two interfaces and its own orientation of the contact, which takes the strain. The learned potential PET-MAD chose each cell's endings and arrangement. Our DFT code then relaxed all but the semiconductor's middle in r²SCAN (PAW, 480 eV). A barrier joins r²SCAN's Fermi level to the bulk's HSE06 band edges through the electrostatic potential in that middle, with spin–orbit coupling in the valence edge. It and the interface energy are means of the cell's two interfaces. The interface energy is against the bulk semiconductor and the strained contact, whose strain energy is the learned potential's, at the chemical potentials given, which are in the middle of any range that is left free, and against the pure element for any added atoms. That with no reservoir has each cell at the potentials that favour it least, of those that the two crystals allow. A relaxation has settled once its forces are under 0.12 eV/Å and the next step promises under 0.03 eV, or once they are under 0.35 eV/Å and two steps have gained under 0.03 eV.", "check_against_measurements": {"summary": "The calculated electron barriers were compared with 84 published values, for cleanly laid metals and a few silicides on 16 semiconductors, and their difference between two semiconductors under one contact was 0.42 eV off (root mean square), or 0.38 eV without two partly finished cases. Diamond, SiC, GaN and ZnO were then set aside, as their barriers had been 0.6 to 1.2 eV off in separate checks of changing the contact, and on the other eleven it was 0.30 eV off, against 0.58 eV for predicting none, with barriers that were 0.16 eV too low on average, and nearly 0.4 eV on ZnS, ZnTe and CdTe. The difference between two contacts on one III–V crystal was worse than predicting none, and so was that between two nitrides or other such compounds on Si or Ge. On Ge, counting a later comparison, six of the seven contacts that were calculated under 0.35 eV measure 0.49 to 0.60. The ordered alloys, InAs, GaSb, AlSb, AlP, BP, BAs, BeTe, CdSe, the polar faces of CdS, compound contacts on any of these but Si and Ge, hole barriers, interface energies and the effect of changing the face are unchecked.", "properties": {"electron barrier": {"bar": "missed, with an error in a change of 0.42 eV, against a bar of 0.40 and 1.50 for predicting no change, once two partly finished cases are counted", "least_change_taken_as_resolved": "0.45 eV"}}, "failed": {"a barrier's change between two contacts on one III–V crystal": "an error in a change of 0.22 eV, against a bar of 0.40 and 0.17 for predicting no change", "a barrier's change between two nitrides or other such compounds on Si or Ge": "an error in a change of 0.36 eV, against a bar of 0.40 and 0.26 for predicting no change"}}, "notes": ["every interface is clean and at 0 K; the search lets the outer 3 to 4 Å of each crystal mix, which for a reactive metal can take up most or all of the contact, as that may be only 11 Å thick", "the search is short and can miss the lowest arrangement, and the barriers have no image lowering or band bending", "the k-mesh is shifted to leave out the zone's centre, so states at a band's very edge aren't sampled; a negative barrier means that the Fermi level lies in the band, and its size is rough", "VASP supplied the band edges' small steps from the k-mesh to the true extrema, and the spin–orbit shift"], "caution": "Some of these results are doubtful; see the notes after them.", "electron_barrier_eV": 1.35, "hole_barrier_eV": 0.88, "hse06_band_gap_eV": 2.23, "interface_energy_J_per_m2": 0.92, "interface_energy_with_no_reservoir_J_per_m2": 1.56, "values_are": "means over the cells", "cells_without_a_result": 0, "barrier_standard_error_eV": 0.09, "barrier_standard_error_is": "from these cells' scatter", "chemical_potentials_against_the_elements_eV": {"Ga": -0.53, "P": -0.53, "Rh": -0.56, "Ge": -0.56}, "cells": [{"contact_face": "(001)", "contact_strains_percent": [-1.6, -3.7], "area_angstrom2": 89.1, "formula": "Ga48Ge50P56Rh60", "electron_barrier_eV": 1.19, "hole_barrier_eV": 1.04, "interface_energy_J_per_m2": 0.99, "k_mesh": [6, 2, 1], "largest_force_eV_per_angstrom": 0.25, "relaxation_settled": true, "thickest_mixed_layer_angstrom": 0.0, "contact_atoms": 110, "contact_atoms_over_3.6_angstrom_from_the_semiconductors": 71, "structure_from_the_learned_potential": {"lattice_angstrom": [[3.854, 3.854, 0.0], [-11.561, 11.561, 0.0], [1.953, -2.68, 41.347]], "species": ["Ge", "Ge", "Ge", "Ge", "Ge", "Ge", "Ge", "Ge", "Ge", "Ge", "Rh", "Rh", "Rh", "Rh", "Rh", "Rh", "Rh", "Rh", "Rh", "Rh", "P", "P", "P", "P", "P", "P", "P", "Ga", "Ga", "Ga", "Ga", "Ga", "Ga", "P", "P", "P", "P", "P", "P", "Ga", "Ga", "Ga", "Ga", "Ga", "Ga", "P", "P", "P", "P", "P", "P", "Ga", "Ga", "Ga", "Ga", "Ga", "Ga", "P", "P", "P", "P", "P", "P", "Ga", "Ga", "Ga", "Ga", "Ga", "Ga", "P", "P", "P", "P", "P", "P", "Ga", "Ga", "Ga", "Ga", "Ga", "Ga", "P", "P", "P", "P", "P", "P", "Ga", "Ga", "Ga", "Ga", "Ga", "Ga", "P", "P", "P", "P", "P", "P", "Ga", "Ga", "Ga", "Ga", "Ga", "Ga", "P", "P", "P", "P", "P", "P", "Ga", "Ga", "Ga", "Ga", "Ga", "Ga", "P", "P", "P", "P", "P", "P", "P", "Rh", "Rh", "Rh", "Rh", "Rh", "Rh", "Rh", "Rh", "Rh", "Rh", "Ge", "Ge", "Ge", "Ge", "Ge", "Ge", "Ge", "Ge", "Ge", "Ge", "Rh", "Rh", "Rh", "Rh", "Rh", "Rh", "Rh", "Rh", "Rh", "Rh", "Ge", "Ge", "Ge", "Ge", "Ge", "Ge", "Ge", "Ge", "Ge", "Ge", "Rh", "Rh", "Rh", "Rh", "Rh", "Rh", "Rh", "Rh", "Rh", "Rh", "Ge", "Ge", "Ge", "Ge", "Ge", "Ge", "Ge", "Ge", "Ge", "Ge", "Rh", "Rh", "Rh", "Rh", "Rh", "Rh", "Rh", "Rh", "Rh", "Rh", "Ge", "Ge", "Ge", "Ge", "Ge", "Ge", "Ge", "Ge", "Ge", "Ge", "Rh", "Rh", "Rh", "Rh", "Rh", "Rh", "Rh", "Rh", "Rh", "Rh"], "cartesian_positions_angstrom": [[-0.182, 5.966, -13.994], [-2.616, 8.315, -13.97], [2.122, 3.516, -13.745], [-4.91, 10.733, -13.726], [-7.185, 12.927, -13.618], [-7.516, 10.238, -13.061], [-2.902, 5.583, -13.07], [-5.212, 8.092, -12.906], [-0.495, 3.394, -12.91], [-9.853, 12.251, -12.796], [-5.421, 5.78, -12.236], [-0.694, 1.093, -12.101], [-2.8, 3.166, -12.218], [-7.495, 7.956, -11.908], [-9.778, 9.882, -11.569], [-7.927, 11.951, -11.405], [-3.149, 7.481, -11.501], [-5.672, 10.047, -11.386], [-1.04, 5.466, -11.452], [1.587, 2.721, -11.303], [-0.758, 7.789, -11.129], [1.118, 5.061, -10.815], [-3.486, 9.721, -10.696], [-7.76, 14.56, -10.525], [-7.748, 9.722, -10.391], [-4.144, 5.838, -10.067], [0.144, 1.364, -9.952], [-1.922, 5.661, -9.116], [-5.779, 9.69, -8.899], [-9.656, 9.658, -8.942], [-9.342, 13.553, -8.826], [-1.835, 1.84, -8.727], [-2.173, 9.702, -8.707], [-9.556, 11.563, -7.535], [-5.784, 11.606, -7.539], [-1.942, 3.842, -7.538], [-1.97, 7.63, -7.58], [-5.808, 7.806, -7.462], [1.934, 3.808, -7.376], [-7.732, 7.738, -6.116], [-7.68, 11.553, -6.119], [-0.047, 7.709, -6.166], [-3.832, 7.694, -6.137], [0.059, 0.01, -6.116], [-0.046, 3.841, -6.107], [-7.708, 9.634, -4.769], [-7.708, 13.488, -4.769], [-3.854, 5.781, -4.769], [-3.854, 9.634, -4.769], [0.0, 1.927, -4.769], [0.0, 5.781, -4.769], [-5.781, 5.781, -3.406], [-5.781, 9.634, -3.406], [1.927, 5.781, -3.406], [-1.927, 5.781, -3.406], [-9.634, 9.634, -3.406], [1.927, 1.927, -3.406], [-5.781, 7.708, -2.044], [-5.781, 11.561, -2.044], [-1.927, 3.854, -2.044], [-1.927, 7.708, -2.044], [-9.634, 11.561, -2.044], [1.927, 3.854, -2.044], [0.0, 7.708, -0.681], [-3.854, 7.708, -0.681], [0.0, 0.0, -0.681], [0.0, 3.854, -0.681], [-3.854, 11.561, -0.681], [-7.708, 11.561, -0.681], [-3.854, 5.781, 0.681], [-3.854, 9.634, 0.681], [0.0, 1.927, 0.681], [0.0, 5.781, 0.681], [-7.708, 9.634, 0.681], [-7.708, 13.488, 0.681], [1.927, 5.781, 2.044], [-1.927, 5.781, 2.044], [-9.634, 9.634, 2.044], [1.927, 1.927, 2.044], [-5.781, 5.781, 2.044], [-5.781, 9.634, 2.044], [-1.927, 3.854, 3.406], [-1.927, 7.708, 3.406], [-9.634, 11.561, 3.406], [1.927, 3.854, 3.406], [-5.781, 7.708, 3.406], [-5.781, 11.561, 3.406], [0.0, 0.0, 4.769], [0.0, 3.854, 4.769], [-3.854, 11.561, 4.769], [-7.708, 11.561, 4.769], [0.0, 7.708, 4.769], [-3.854, 7.708, 4.769], [-0.005, 1.923, 6.162], [-0.025, 5.783, 6.11], [-7.716, 9.643, 6.149], [-7.681, 13.5, 6.15], [-3.858, 5.759, 6.136], [-3.844, 9.631, 6.111], [-5.757, 9.681, 7.461], [-1.941, 9.57, 7.48], [-1.983, 1.953, 7.476], [-9.606, 13.482, 7.505], [-1.924, 5.746, 7.484], [-9.622, 9.689, 7.558], [-5.735, 7.7, 8.726], [1.817, 3.889, 8.83], [-5.761, 11.571, 8.9], [-9.546, 11.616, 8.944], [-1.933, 7.621, 8.898], [-1.977, 3.852, 8.905], [-0.073, 0.26, 10.063], [-3.756, 11.475, 10.092], [-3.93, 7.411, 10.182], [-0.062, 3.853, 10.276], [-0.029, 7.729, 10.315], [-7.583, 11.565, 10.465], [-3.292, 9.49, 11.305], [-7.774, 13.783, 11.418], [-0.072, 5.822, 11.762], [-4.928, 5.827, 11.879], [-0.091, 1.573, 12.051], [-6.976, 8.528, 12.178], [-9.722, 10.407, 12.477], [-4.637, 8.046, 12.649], [-7.404, 10.691, 12.797], [-0.389, 3.753, 12.77], [-9.413, 12.802, 12.862], [-2.286, 5.984, 12.782], [-0.24, 7.855, 12.933], [1.691, 5.582, 13.285], [-5.096, 12.444, 13.564], [-3.002, 10.329, 13.455], [-7.706, 15.073, 13.595], [-2.633, 7.909, 14.162], [-5.325, 10.131, 14.238], [1.56, 3.302, 14.298], [-7.509, 12.554, 14.423], [-0.578, 5.599, 14.451], [-3.248, 5.216, 14.994], [-1.064, 2.978, 15.105], [-5.436, 7.506, 15.117], [-10.249, 12.265, 15.324], [-7.914, 9.846, 15.341], [-1.648, 9.017, 16.048], [-3.942, 11.28, 16.087], [-6.425, 13.767, 16.164], [2.733, 4.576, 16.134], [0.545, 6.841, 16.141], [-3.562, 7.073, 16.635], [-5.873, 9.378, 16.599], [-8.32, 11.818, 16.753], [0.802, 2.669, 16.684], [-1.399, 4.902, 16.728], [-3.57, 9.419, 17.61], [-5.904, 11.773, 17.534], [-8.358, 14.19, 17.624], [0.914, 4.931, 17.748], [-1.326, 7.203, 17.716], [-4.803, 5.983, 18.426], [-7.124, 8.251, 18.383], [-9.498, 10.618, 18.522], [-0.29, 1.407, 18.476], [-2.537, 3.694, 18.53], [-4.805, 8.294, 19.372], [-7.086, 10.583, 19.325], [-9.526, 13.009, 19.405], [-0.229, 3.718, 19.506], [-2.522, 6.017, 19.463], [-2.874, 10.218, 19.95], [-5.158, 12.501, 19.913], [-7.587, 14.922, 19.984], [1.703, 5.654, 20.086], [-0.613, 7.964, 20.026], [-2.942, 7.926, 20.966], [-5.219, 10.208, 20.888], [-7.528, 12.537, 20.822], [1.68, 3.294, 21.013], [-0.632, 5.622, 21.021], [-5.588, 7.584, 21.718], [-7.875, 9.887, 21.661], [-10.176, 12.177, 21.747], [-0.958, 2.945, 21.92], [-3.287, 5.301, 21.8], [-1.783, 9.146, 22.723], [-4.074, 11.424, 22.672], [-6.327, 13.664, 22.658], [2.946, 4.405, 22.763], [0.508, 6.857, 22.775], [-3.715, 7.226, 23.299], [-6.001, 9.499, 23.23], [-8.255, 11.75, 23.238], [1.028, 2.462, 23.351], [-1.422, 4.932, 23.358], [-3.696, 9.536, 24.234], [-5.97, 11.781, 24.25], [-8.201, 14.064, 24.271], [0.986, 4.88, 24.181], [-1.384, 7.259, 24.294], [-4.926, 6.059, 25.05], [-7.184, 8.309, 24.989], [-9.383, 10.539, 25.012], [-0.169, 1.285, 25.148], [-2.599, 3.756, 25.138], [-4.906, 8.395, 26.013], [-7.066, 10.553, 26.049], [-9.321, 12.812, 26.065], [-0.202, 3.694, 25.95], [-2.651, 6.17, 26.072], [-3.003, 10.318, 26.614], [-5.162, 12.499, 26.629], [-7.369, 14.732, 26.582], [1.704, 5.649, 26.544], [-0.692, 8.082, 26.617]]}, "structure_relaxed_in_r2scan": {"lattice_angstrom": [[3.854, 3.854, 0.0], [-11.561, 11.561, 0.0], [1.913, -2.729, 41.388]], "species": ["Ge", "Ge", "Ge", "Ge", "Ge", "Ge", "Ge", "Ge", "Ge", "Ge", "Rh", "Rh", "Rh", "Rh", "Rh", "Rh", "Rh", "Rh", "Rh", "Rh", "P", "P", "P", "P", "P", "P", "P", "Ga", "Ga", "Ga", "Ga", "Ga", "Ga", "P", "P", "P", "P", "P", "P", "Ga", "Ga", "Ga", "Ga", "Ga", "Ga", "P", "P", "P", "P", "P", "P", "Ga", "Ga", "Ga", "Ga", "Ga", "Ga", "P", "P", "P", "P", "P", "P", "Ga", "Ga", "Ga", "Ga", "Ga", "Ga", "P", "P", "P", "P", "P", "P", "Ga", "Ga", "Ga", "Ga", "Ga", "Ga", "P", "P", "P", "P", "P", "P", "Ga", "Ga", "Ga", "Ga", "Ga", "Ga", "P", "P", "P", "P", "P", "P", "Ga", "Ga", "Ga", "Ga", "Ga", "Ga", "P", "P", "P", "P", "P", "P", "Ga", "Ga", "Ga", "Ga", "Ga", "Ga", "P", "P", "P", "P", "P", "P", "P", "Rh", "Rh", "Rh", "Rh", "Rh", "Rh", "Rh", "Rh", "Rh", "Rh", "Ge", "Ge", "Ge", "Ge", "Ge", "Ge", "Ge", "Ge", "Ge", "Ge", "Rh", "Rh", "Rh", "Rh", "Rh", "Rh", "Rh", "Rh", "Rh", "Rh", "Ge", "Ge", "Ge", "Ge", "Ge", "Ge", "Ge", "Ge", "Ge", "Ge", "Rh", "Rh", "Rh", "Rh", "Rh", "Rh", "Rh", "Rh", "Rh", "Rh", "Ge", "Ge", "Ge", "Ge", "Ge", "Ge", "Ge", "Ge", "Ge", "Ge", "Rh", "Rh", "Rh", "Rh", "Rh", "Rh", "Rh", "Rh", "Rh", "Rh", "Ge", "Ge", "Ge", "Ge", "Ge", "Ge", "Ge", "Ge", "Ge", "Ge", "Rh", "Rh", "Rh", "Rh", "Rh", "Rh", "Rh", "Rh", "Rh", "Rh"], "cartesian_positions_angstrom": [[-0.143, 6.022, -14.02], [-2.6, 8.378, -14.007], [2.169, 3.58, -13.762], [-4.886, 10.735, -13.819], [-7.143, 12.984, -13.614], [-7.453, 10.269, -13.06], [-2.903, 5.652, -13.098], [-5.222, 8.102, -13.072], [-0.49, 3.456, -12.95], [-9.839, 12.284, -12.777], [-5.419, 5.819, -12.221], [-0.674, 1.178, -12.084], [-2.778, 3.2, -12.191], [-7.517, 7.998, -11.995], [-9.759, 9.924, -11.495], [-7.861, 11.976, -11.389], [-3.282, 7.622, -11.519], [-5.545, 9.855, -11.384], [-1.097, 5.572, -11.428], [1.658, 2.782, -11.276], [-0.758, 7.826, -11.119], [1.04, 5.075, -10.828], [-3.384, 9.933, -10.664], [-7.723, 14.729, -10.567], [-7.698, 9.776, -10.424], [-4.137, 5.884, -10.084], [0.162, 1.449, -9.911], [-1.898, 5.666, -9.087], [-5.742, 9.654, -8.9], [-9.601, 9.635, -8.944], [-9.29, 13.542, -8.85], [-1.856, 1.834, -8.756], [-2.123, 9.692, -8.67], [-9.55, 11.559, -7.552], [-5.769, 11.584, -7.542], [-1.962, 3.833, -7.538], [-1.98, 7.619, -7.554], [-5.814, 7.794, -7.436], [1.934, 3.798, -7.389], [-7.736, 7.733, -6.109], [-7.677, 11.549, -6.132], [-0.049, 7.705, -6.164], [-3.845, 7.694, -6.125], [0.053, 0.014, -6.131], [-0.045, 3.838, -6.122], [-7.708, 9.634, -4.769], [-7.708, 13.488, -4.769], [-3.854, 5.781, -4.769], [-3.854, 9.634, -4.769], [0.0, 1.927, -4.769], [0.0, 5.781, -4.769], [-5.781, 5.781, -3.406], [-5.781, 9.634, -3.406], [1.927, 5.781, -3.406], [-1.927, 5.781, -3.406], [-9.634, 9.634, -3.406], [1.927, 1.927, -3.406], [-5.781, 7.708, -2.044], [-5.781, 11.561, -2.044], [-1.927, 3.854, -2.044], [-1.927, 7.708, -2.044], [-9.634, 11.561, -2.044], [1.927, 3.854, -2.044], [0.0, 7.708, -0.681], [-3.854, 7.708, -0.681], [0.0, 0.0, -0.681], [0.0, 3.854, -0.681], [-3.854, 11.561, -0.681], [-7.708, 11.561, -0.681], [-3.854, 5.781, 0.681], [-3.854, 9.634, 0.681], [0.0, 1.927, 0.681], [0.0, 5.781, 0.681], [-7.708, 9.634, 0.681], [-7.708, 13.488, 0.681], [1.927, 5.781, 2.044], [-1.927, 5.781, 2.044], [-9.634, 9.634, 2.044], [1.927, 1.927, 2.044], [-5.781, 5.781, 2.044], [-5.781, 9.634, 2.044], [-1.927, 3.854, 3.406], [-1.927, 7.708, 3.406], [-9.634, 11.561, 3.406], [1.927, 3.854, 3.406], [-5.781, 7.708, 3.406], [-5.781, 11.561, 3.406], [0.0, 0.0, 4.769], [0.0, 3.854, 4.769], [-3.854, 11.561, 4.769], [-7.708, 11.561, 4.769], [0.0, 7.708, 4.769], [-3.854, 7.708, 4.769], [-0.003, 1.929, 6.139], [-0.022, 5.784, 6.107], [-7.703, 9.646, 6.147], [-7.678, 13.501, 6.137], [-3.854, 5.76, 6.143], [-3.838, 9.634, 6.114], [-5.746, 9.686, 7.477], [-1.94, 9.579, 7.498], [-1.97, 1.966, 7.459], [-9.609, 13.491, 7.478], [-1.916, 5.748, 7.498], [-9.619, 9.691, 7.545], [-5.722, 7.706, 8.744], [1.84, 3.9, 8.792], [-5.751, 11.595, 8.902], [-9.548, 11.632, 8.917], [-1.926, 7.62, 8.917], [-1.95, 3.845, 8.91], [-0.063, 0.22, 10.03], [-3.75, 11.494, 10.122], [-3.913, 7.371, 10.208], [-0.013, 3.838, 10.256], [-0.005, 7.671, 10.31], [-7.599, 11.549, 10.433], [-3.349, 9.476, 11.271], [-7.81, 13.78, 11.425], [-0.08, 5.792, 11.801], [-5.068, 5.81, 11.922], [-0.254, 1.484, 12.024], [-6.989, 8.604, 12.188], [-9.746, 10.38, 12.463], [-4.686, 7.999, 12.63], [-7.51, 10.751, 12.768], [-0.176, 3.64, 12.739], [-9.525, 12.989, 12.88], [-2.28, 5.919, 12.768], [-0.266, 7.854, 12.871], [1.683, 5.612, 13.367], [-5.117, 12.414, 13.54], [-3.067, 10.319, 13.445], [-7.699, 15.09, 13.574], [-2.648, 7.896, 14.142], [-5.364, 10.125, 14.277], [1.576, 3.338, 14.457], [-7.56, 12.56, 14.441], [-0.582, 5.543, 14.451], [-3.281, 5.192, 14.999], [-1.036, 2.975, 15.187], [-5.484, 7.473, 15.142], [-10.274, 12.275, 15.359], [-7.952, 9.822, 15.353], [-1.664, 8.992, 16.05], [-3.966, 11.271, 16.075], [-6.454, 13.783, 16.171], [2.775, 4.556, 16.201], [0.524, 6.84, 16.139], [-3.578, 7.063, 16.613], [-5.895, 9.368, 16.606], [-8.332, 11.814, 16.751], [0.838, 2.645, 16.775], [-1.427, 4.918, 16.73], [-3.588, 9.411, 17.614], [-5.919, 11.778, 17.556], [-8.349, 14.179, 17.693], [0.907, 4.941, 17.758], [-1.329, 7.203, 17.735], [-4.819, 5.978, 18.441], [-7.166, 8.236, 18.388], [-9.505, 10.602, 18.534], [-0.3, 1.377, 18.541], [-2.556, 3.688, 18.55], [-4.839, 8.291, 19.371], [-7.105, 10.565, 19.331], [-9.533, 12.981, 19.444], [-0.23, 3.701, 19.519], [-2.539, 6.003, 19.466], [-2.898, 10.204, 19.953], [-5.189, 12.502, 19.94], [-7.573, 14.876, 20.03], [1.686, 5.646, 20.107], [-0.643, 7.957, 20.05], [-2.971, 7.909, 20.972], [-5.234, 10.204, 20.907], [-7.541, 12.511, 20.87], [1.673, 3.289, 21.033], [-0.655, 5.602, 21.022], [-5.611, 7.596, 21.721], [-7.879, 9.893, 21.682], [-10.175, 12.166, 21.78], [-0.939, 2.943, 21.924], [-3.312, 5.301, 21.819], [-1.819, 9.166, 22.727], [-4.089, 11.435, 22.687], [-6.32, 13.657, 22.698], [2.939, 4.41, 22.784], [0.532, 6.83, 22.763], [-3.742, 7.236, 23.316], [-6.01, 9.497, 23.263], [-8.258, 11.747, 23.285], [1.04, 2.451, 23.392], [-1.42, 4.93, 23.36], [-3.715, 9.542, 24.26], [-5.979, 11.767, 24.281], [-8.2, 14.072, 24.303], [0.98, 4.864, 24.19], [-1.383, 7.268, 24.248], [-4.957, 6.052, 25.066], [-7.208, 8.296, 25.006], [-9.4, 10.531, 25.051], [-0.188, 1.277, 25.169], [-2.611, 3.724, 25.095], [-4.947, 8.403, 26.056], [-7.08, 10.536, 26.115], [-9.331, 12.796, 26.1], [-0.227, 3.694, 25.988], [-2.643, 6.117, 26.004], [-3.028, 10.323, 26.654], [-5.168, 12.486, 26.668], [-7.388, 14.722, 26.635], [1.664, 5.656, 26.563], [-0.689, 8.026, 26.586]]}}, {"contact_face": "(011)", "contact_strains_percent": [6.6, 2.2], "area_angstrom2": 89.1, "formula": "Ga49Ge34P48Rh40", "electron_barrier_eV": 1.5, "hole_barrier_eV": 0.74, "interface_energy_J_per_m2": 0.68, "rough_electron_barriers_at_the_semiconductors_upper_and_lower_faces_from_the_field_in_its_middle_eV": [1.34, 1.65], "k_mesh": [4, 2, 1], "largest_force_eV_per_angstrom": 0.112, "relaxation_settled": true, "thickest_mixed_layer_angstrom": 0.0, "contact_atoms": 74, "contact_atoms_over_3.6_angstrom_from_the_semiconductors": 47, "structure_from_the_learned_potential": {"lattice_angstrom": [[7.707, 0.0, 0.0], [0.0, 11.561, 0.0], [2.135, -0.019, 35.309]], "species": ["Rh", "Rh", "Rh", "Rh", "Rh", "Rh", "Rh", "Rh", "Ge", "Ge", "Ge", "Ge", "Ge", "Ge", "Ge", "Ge", "Rh", "Rh", "Rh", "Rh", "Rh", "Rh", "Rh", "Rh", "P", "P", "P", "P", "P", "P", "Ga", "Ga", "Ga", "Ga", "Ga", "Ga", "P", "P", "P", "P", "P", "P", "Ga", "Ga", "Ga", "Ga", "Ga", "Ga", "P", "P", "P", "P", "P", "P", "Ga", "Ga", "Ga", "Ga", "Ga", "Ga", "P", "P", "P", "P", "P", "P", "Ga", "Ga", "Ga", "Ga", "Ga", "Ga", "P", "P", "P", "P", "P", "P", "Ga", "Ga", "Ga", "Ga", "Ga", "Ga", "P", "P", "P", "P", "P", "P", "Ga", "Ga", "Ga", "Ga", "Ga", "Ga", "P", "P", "P", "P", "P", "P", "Ga", "Ga", "Ga", "Ga", "Ga", "Ga", "P", "P", "P", "P", "P", "P", "Ga", "Ga", "Ga", "Ga", "Ga", "Ga", "Ge", "Ge", "Ga", "Rh", "Rh", "Rh", "Rh", "Rh", "Rh", "Rh", "Rh", "Ge", "Ge", "Ge", "Ge", "Ge", "Ge", "Ge", "Ge", "Rh", "Rh", "Rh", "Rh", "Rh", "Rh", "Rh", "Rh", "Ge", "Ge", "Ge", "Ge", "Ge", "Ge", "Ge", "Ge", "Rh", "Rh", "Rh", "Rh", "Rh", "Rh", "Rh", "Rh", "Ge", "Ge", "Ge", "Ge", "Ge", "Ge", "Ge", "Ge"], "cartesian_positions_angstrom": [[2.441, 2.394, -14.848], [6.295, 5.308, -14.848], [6.374, 11.078, -14.758], [2.517, 8.183, -14.758], [5.863, 2.45, -14.629], [2.008, 5.253, -14.63], [2.065, 11.058, -14.472], [5.917, 8.207, -14.47], [4.214, 6.527, -13.876], [0.361, 1.174, -13.871], [4.254, 0.666, -13.866], [0.399, 7.038, -13.865], [1.716, 3.43, -12.582], [5.568, 4.271, -12.58], [1.865, 9.359, -12.54], [5.718, 9.906, -12.538], [3.936, 2.464, -12.315], [0.083, 5.237, -12.315], [7.219, 2.488, -12.102], [3.363, 5.214, -12.104], [0.098, 11.074, -11.834], [3.948, 8.188, -11.834], [3.597, 11.11, -11.716], [7.449, 8.156, -11.716], [7.687, 6.248, -10.341], [3.834, 1.457, -10.337], [3.886, 6.351, -10.291], [0.033, 1.35, -10.289], [0.016, 9.661, -10.036], [3.868, 9.604, -10.038], [5.775, 1.764, -8.987], [1.92, 5.944, -8.987], [1.944, 1.8, -8.955], [5.799, 5.906, -8.954], [1.941, 9.618, -8.706], [5.794, 9.648, -8.707], [5.782, 3.834, -7.698], [1.928, 3.871, -7.701], [5.792, 7.696, -7.417], [1.921, 7.688, -7.402], [1.938, 0.008, -7.418], [5.774, 0.017, -7.403], [3.854, 0.004, -6.084], [3.854, 3.853, -6.242], [3.859, 7.704, -6.095], [0.006, 0.005, -6.096], [0.004, 3.855, -6.242], [0.0, 7.705, -6.083], [3.854, 1.927, -4.769], [3.854, 5.781, -4.769], [3.854, 9.634, -4.769], [0.0, 1.927, -4.769], [0.0, 5.781, -4.769], [0.0, 9.634, -4.769], [5.781, 9.634, -3.406], [5.781, 1.927, -3.406], [5.781, 5.781, -3.406], [1.927, 9.634, -3.406], [1.927, 1.927, -3.406], [1.927, 5.781, -3.406], [5.781, 0.0, -2.044], [5.781, 3.854, -2.044], [5.781, 7.708, -2.044], [1.927, 0.0, -2.044], [1.927, 3.854, -2.044], [1.927, 7.708, -2.044], [0.0, 7.708, -0.681], [0.0, 0.0, -0.681], [0.0, 3.854, -0.681], [3.854, 7.708, -0.681], [3.854, 0.0, -0.681], [3.854, 3.854, -0.681], [0.0, 9.634, 0.681], [0.0, 1.927, 0.681], [0.0, 5.781, 0.681], [3.854, 9.634, 0.681], [3.854, 1.927, 0.681], [3.854, 5.781, 0.681], [1.927, 5.781, 2.044], [1.927, 9.634, 2.044], [1.927, 1.927, 2.044], [5.781, 5.781, 2.044], [5.781, 9.634, 2.044], [5.781, 1.927, 2.044], [1.927, 7.708, 3.406], [1.927, 0.0, 3.406], [1.927, 3.854, 3.406], [5.781, 7.708, 3.406], [5.781, 0.0, 3.406], [5.781, 3.854, 3.406], [3.854, 3.854, 4.769], [3.854, 7.708, 4.769], [3.854, 0.0, 4.769], [7.708, 3.854, 4.769], [7.708, 7.708, 4.769], [7.708, 0.0, 4.769], [3.875, 5.78, 6.093], [3.849, 9.631, 6.199], [3.86, 1.926, 6.105], [7.688, 5.781, 6.102], [7.706, 9.634, 6.2], [7.702, 1.927, 6.093], [1.934, 5.813, 7.387], [1.92, 1.875, 7.423], [5.79, 1.947, 7.456], [5.777, 5.78, 7.484], [5.777, 9.648, 7.612], [1.925, 9.608, 7.615], [1.936, 3.859, 8.693], [5.796, 3.846, 8.844], [5.758, 0.125, 8.919], [1.897, 0.069, 8.929], [1.908, 7.567, 8.924], [5.758, 7.633, 8.942], [3.705, 3.925, 10.183], [0.183, 3.974, 10.198], [3.812, 0.688, 10.224], [7.676, 7.0, 10.238], [7.678, 0.588, 10.276], [3.831, 7.09, 10.278], [5.856, 9.333, 11.683], [1.997, 9.872, 11.696], [5.815, 3.573, 11.683], [0.216, 2.309, 12.141], [4.161, 5.38, 12.167], [3.726, 2.33, 12.234], [7.49, 5.368, 12.291], [4.151, 11.008, 12.342], [0.314, 8.203, 12.366], [7.551, 11.022, 12.525], [3.677, 8.19, 12.533], [1.97, 6.34, 12.901], [1.962, 0.727, 13.025], [5.813, 1.189, 13.03], [5.817, 6.992, 13.073], [3.442, 4.058, 14.11], [7.335, 3.615, 14.176], [3.412, 9.864, 14.398], [7.278, 9.359, 14.406], [1.771, 2.397, 14.884], [1.74, 8.146, 14.987], [5.598, 11.062, 15.001], [5.615, 5.273, 14.905], [1.284, 11.077, 15.244], [1.276, 5.287, 15.129], [5.128, 8.158, 15.266], [5.14, 2.378, 15.16], [3.448, 0.687, 15.886], [3.434, 6.417, 15.84], [7.299, 1.243, 15.86], [7.303, 6.979, 15.888], [1.041, 9.338, 17.079], [1.034, 3.564, 16.997], [4.884, 9.888, 17.098], [4.874, 4.11, 17.0], [3.196, 2.403, 17.703], [3.193, 8.17, 17.746], [7.055, 11.049, 17.747], [7.051, 5.262, 17.706], [2.719, 11.077, 18.011], [2.705, 5.282, 17.945], [6.571, 8.149, 18.014], [6.566, 2.384, 17.951], [4.891, 0.662, 18.687], [4.877, 6.444, 18.658], [1.026, 1.222, 18.66], [1.035, 7.006, 18.687], [2.5, 9.347, 19.864], [2.436, 3.558, 19.828], [6.352, 9.879, 19.868], [6.288, 4.106, 19.83]]}, "structure_relaxed_in_r2scan": {"lattice_angstrom": [[7.707, 0.0, 0.0], [0.0, 11.561, 0.0], [2.197, -0.018, 35.33]], "species": ["Rh", "Rh", "Rh", "Rh", "Rh", "Rh", "Rh", "Rh", "Ge", "Ge", "Ge", "Ge", "Ge", "Ge", "Ge", "Ge", "Rh", "Rh", "Rh", "Rh", "Rh", "Rh", "Rh", "Rh", "P", "P", "P", "P", "P", "P", "Ga", "Ga", "Ga", "Ga", "Ga", "Ga", "P", "P", "P", "P", "P", "P", "Ga", "Ga", "Ga", "Ga", "Ga", "Ga", "P", "P", "P", "P", "P", "P", "Ga", "Ga", "Ga", "Ga", "Ga", "Ga", "P", "P", "P", "P", "P", "P", "Ga", "Ga", "Ga", "Ga", "Ga", "Ga", "P", "P", "P", "P", "P", "P", "Ga", "Ga", "Ga", "Ga", "Ga", "Ga", "P", "P", "P", "P", "P", "P", "Ga", "Ga", "Ga", "Ga", "Ga", "Ga", "P", "P", "P", "P", "P", "P", "Ga", "Ga", "Ga", "Ga", "Ga", "Ga", "P", "P", "P", "P", "P", "P", "Ga", "Ga", "Ga", "Ga", "Ga", "Ga", "Ge", "Ge", "Ga", "Rh", "Rh", "Rh", "Rh", "Rh", "Rh", "Rh", "Rh", "Ge", "Ge", "Ge", "Ge", "Ge", "Ge", "Ge", "Ge", "Rh", "Rh", "Rh", "Rh", "Rh", "Rh", "Rh", "Rh", "Ge", "Ge", "Ge", "Ge", "Ge", "Ge", "Ge", "Ge", "Rh", "Rh", "Rh", "Rh", "Rh", "Rh", "Rh", "Rh", "Ge", "Ge", "Ge", "Ge", "Ge", "Ge", "Ge", "Ge"], "cartesian_positions_angstrom": [[2.465, 2.383, -14.867], [6.318, 5.32, -14.862], [6.429, 11.059, -14.728], [2.572, 8.206, -14.724], [5.821, 2.448, -14.644], [1.968, 5.254, -14.638], [2.072, 11.039, -14.47], [5.922, 8.225, -14.471], [4.23, 6.523, -13.929], [0.378, 1.18, -13.932], [4.256, 0.68, -13.908], [0.4, 7.023, -13.908], [1.771, 3.499, -12.604], [5.625, 4.206, -12.602], [1.868, 9.371, -12.561], [5.723, 9.893, -12.562], [3.921, 2.437, -12.3], [0.068, 5.267, -12.296], [7.338, 2.465, -12.124], [3.486, 5.237, -12.12], [0.049, 11.076, -11.874], [3.903, 8.189, -11.873], [3.656, 11.105, -11.752], [7.508, 8.159, -11.751], [7.669, 6.267, -10.311], [3.819, 1.437, -10.314], [3.866, 6.371, -10.267], [0.012, 1.335, -10.268], [0.011, 9.668, -10.042], [3.866, 9.597, -10.042], [5.759, 1.796, -8.984], [1.904, 5.911, -8.985], [1.93, 1.779, -8.94], [5.783, 5.927, -8.937], [1.938, 9.624, -8.715], [5.792, 9.643, -8.714], [5.77, 3.852, -7.688], [1.917, 3.855, -7.691], [5.787, 7.708, -7.408], [1.918, 7.684, -7.416], [1.934, -0.002, -7.409], [5.772, 0.022, -7.415], [3.854, 0.004, -6.084], [3.846, 3.853, -6.238], [3.852, 7.704, -6.095], [-0.002, 0.003, -6.095], [-0.006, 3.854, -6.238], [0.0, 7.704, -6.084], [3.854, 1.927, -4.769], [3.854, 5.781, -4.769], [3.854, 9.634, -4.769], [0.0, 1.927, -4.769], [0.0, 5.781, -4.769], [0.0, 9.634, -4.769], [5.781, 9.634, -3.406], [5.781, 1.927, -3.406], [5.781, 5.781, -3.406], [1.927, 9.634, -3.406], [1.927, 1.927, -3.406], [1.927, 5.781, -3.406], [5.781, 0.0, -2.044], [5.781, 3.854, -2.044], [5.781, 7.708, -2.044], [1.927, 0.0, -2.044], [1.927, 3.854, -2.044], [1.927, 7.708, -2.044], [0.0, 7.708, -0.681], [0.0, 0.0, -0.681], [0.0, 3.854, -0.681], [3.854, 7.708, -0.681], [3.854, 0.0, -0.681], [3.854, 3.854, -0.681], [0.0, 9.634, 0.681], [0.0, 1.927, 0.681], [0.0, 5.781, 0.681], [3.854, 9.634, 0.681], [3.854, 1.927, 0.681], [3.854, 5.781, 0.681], [1.927, 5.781, 2.044], [1.927, 9.634, 2.044], [1.927, 1.927, 2.044], [5.781, 5.781, 2.044], [5.781, 9.634, 2.044], [5.781, 1.927, 2.044], [1.927, 7.708, 3.406], [1.927, 0.0, 3.406], [1.927, 3.854, 3.406], [5.781, 7.708, 3.406], [5.781, 0.0, 3.406], [5.781, 3.854, 3.406], [3.854, 3.854, 4.769], [3.854, 7.708, 4.769], [3.854, 0.0, 4.769], [7.708, 3.854, 4.769], [7.708, 7.708, 4.769], [7.708, 0.0, 4.769], [3.869, 5.781, 6.101], [3.849, 9.632, 6.205], [3.855, 1.927, 6.108], [7.684, 5.781, 6.11], [7.703, 9.636, 6.204], [7.698, 1.928, 6.098], [1.928, 5.814, 7.402], [1.915, 1.895, 7.427], [5.783, 1.946, 7.455], [5.769, 5.771, 7.488], [5.775, 9.649, 7.612], [1.92, 9.621, 7.613], [1.935, 3.863, 8.722], [5.792, 3.842, 8.846], [5.754, 0.124, 8.934], [1.894, 0.087, 8.93], [1.903, 7.585, 8.938], [5.755, 7.633, 8.945], [3.727, 3.891, 10.2], [0.156, 3.93, 10.208], [3.802, 0.666, 10.248], [7.662, 7.02, 10.255], [7.676, 0.567, 10.294], [3.827, 7.107, 10.291], [5.83, 9.308, 11.74], [1.972, 9.887, 11.775], [5.798, 3.572, 11.771], [0.23, 2.317, 12.166], [4.16, 5.388, 12.165], [3.699, 2.314, 12.252], [7.46, 5.379, 12.252], [4.174, 11.006, 12.35], [0.337, 8.185, 12.391], [7.488, 11.015, 12.52], [3.616, 8.186, 12.534], [1.944, 6.28, 12.875], [1.929, 0.72, 13.039], [5.795, 1.207, 13.023], [5.788, 6.99, 13.074], [3.406, 4.076, 14.102], [7.332, 3.627, 14.194], [3.418, 9.869, 14.42], [7.276, 9.35, 14.427], [1.763, 2.408, 14.866], [1.735, 8.162, 14.994], [5.593, 11.055, 14.999], [5.59, 5.268, 14.893], [1.261, 11.094, 15.206], [1.261, 5.301, 15.121], [5.109, 8.145, 15.235], [5.122, 2.38, 15.14], [3.431, 0.675, 15.88], [3.412, 6.399, 15.838], [7.277, 1.257, 15.854], [7.284, 6.995, 15.885], [1.067, 9.321, 17.081], [1.068, 3.552, 17.002], [4.914, 9.907, 17.1], [4.906, 4.129, 17.007], [3.231, 2.409, 17.691], [3.223, 8.186, 17.71], [7.086, 11.039, 17.717], [7.086, 5.262, 17.694], [2.729, 11.082, 18.002], [2.746, 5.294, 17.969], [6.585, 8.149, 18.012], [6.596, 2.375, 17.955], [4.91, 0.649, 18.682], [4.896, 6.449, 18.664], [1.043, 1.222, 18.661], [1.058, 7.021, 18.684], [2.599, 9.316, 19.853], [2.494, 3.538, 19.832], [6.453, 9.911, 19.859], [6.348, 4.132, 19.83]]}}, {"contact_face": "(001)", "contact_strains_percent": [-0.2, -5.0], "area_angstrom2": 89.1, "formula": "Ga50Ge50P54Rh60", "electron_barrier_eV": 1.37, "hole_barrier_eV": 0.86, "interface_energy_J_per_m2": 1.1, "k_mesh": [4, 4, 1], "largest_force_eV_per_angstrom": 0.075, "relaxation_settled": true, "thickest_mixed_layer_angstrom": 1.6, "contact_atoms": 110, "contact_atoms_over_3.6_angstrom_from_the_semiconductors": 73, "structure_from_the_learned_potential": {"lattice_angstrom": [[3.854, 7.707, 0.0], [-7.707, 7.707, 0.0], [-5.062, 0.88, 41.492]], "species": ["Ge", "Ge", "Ge", "Ge", "Ge", "Ge", "Ge", "Ge", "Ge", "Ge", "Rh", "Rh", "Rh", "Rh", "Rh", "Rh", "Rh", "Rh", "Rh", "Rh", "P", "P", "P", "P", "P", "Ga", "P", "Ga", "Ga", "Ga", "Ga", "Ga", "Ga", "Ga", "P", "P", "P", "P", "P", "P", "Ga", "Ga", "Ga", "Ga", "Ga", "Ga", "P", "P", "P", "P", "P", "P", "Ga", "Ga", "Ga", "Ga", "Ga", "Ga", "P", "P", "P", "P", "P", "P", "Ga", "Ga", "Ga", "Ga", "Ga", "Ga", "P", "P", "P", "P", "P", "P", "Ga", "Ga", "Ga", "Ga", "Ga", "Ga", "P", "P", "P", "P", "P", "P", "Ga", "Ga", "Ga", "Ga", "Ga", "Ga", "P", "P", "P", "P", "P", "P", "Ga", "Ga", "Ga", "Ga", "Ga", "Ga", "P", "P", "P", "P", "P", "P", "Ga", "Ga", "Ga", "Ga", "Rh", "Ga", "P", "P", "Ga", "P", "P", "P", "P", "Rh", "Rh", "Rh", "Rh", "Rh", "Rh", "Rh", "Rh", "Rh", "Ge", "Ge", "Ge", "Ge", "Ge", "Ge", "Ge", "Ge", "Ge", "Ge", "Rh", "Rh", "Rh", "Rh", "Rh", "Rh", "Rh", "Rh", "Rh", "Rh", "Ge", "Ge", "Ge", "Ge", "Ge", "Ge", "Ge", "Ge", "Ge", "Ge", "Rh", "Rh", "Rh", "Rh", "Rh", "Rh", "Rh", "Rh", "Rh", "Rh", "Ge", "Ge", "Ge", "Ge", "Ge", "Ge", "Ge", "Ge", "Ge", "Ge", "Rh", "Rh", "Rh", "Rh", "Rh", "Rh", "Rh", "Rh", "Rh", "Rh", "Ge", "Ge", "Ge", "Ge", "Ge", "Ge", "Ge", "Ge", "Ge", "Ge", "Rh", "Rh", "Rh", "Rh", "Rh", "Rh", "Rh", "Rh", "Rh", "Rh"], "cartesian_positions_angstrom": [[0.328, 9.426, -13.952], [1.061, 6.29, -13.959], [-5.838, 10.918, -13.888], [-4.316, 4.79, -13.915], [-5.114, 7.862, -13.786], [-2.575, 6.855, -13.234], [-4.145, 13.111, -13.182], [2.71, 8.393, -13.045], [-1.793, 3.83, -13.103], [-3.337, 9.957, -12.987], [0.22, 2.619, -12.186], [-1.195, 8.816, -12.247], [-0.559, 5.912, -12.257], [-2.05, 12.175, -12.116], [-6.778, 7.406, -11.957], [-4.825, 11.366, -11.601], [-3.859, 7.906, -11.486], [2.008, 6.396, -11.503], [-3.26, 5.08, -11.471], [1.28, 9.913, -11.369], [0.698, 4.483, -10.848], [-0.835, 10.656, -10.857], [0.278, 7.776, -10.771], [-5.154, 6.215, -10.705], [0.201, 1.273, -10.344], [-3.696, 13.147, -10.306], [-4.063, 9.741, -10.1], [-1.998, 7.07, -10.036], [-1.576, 4.333, -9.851], [2.054, 9.305, -9.01], [-2.068, 9.966, -8.887], [1.946, 5.709, -8.894], [-5.879, 9.582, -8.738], [-5.94, 5.881, -8.519], [-1.931, 7.841, -7.714], [-1.833, 3.634, -7.599], [1.919, 3.842, -7.479], [1.887, 7.58, -7.487], [-1.892, 11.649, -7.338], [-5.812, 7.777, -7.302], [-0.073, -0.004, -6.07], [0.0, 3.852, -6.142], [-0.066, 7.706, -6.195], [-3.744, 3.845, -6.145], [-3.774, 7.718, -6.159], [-3.877, 11.563, -6.086], [0.0, 1.927, -4.769], [0.0, 5.781, -4.769], [0.0, 9.634, -4.769], [-3.854, 5.781, -4.769], [-3.854, 9.634, -4.769], [-3.854, 13.488, -4.769], [-5.781, 5.781, -3.406], [-5.781, 9.634, -3.406], [1.927, 5.781, -3.406], [-1.927, 1.927, -3.406], [-1.927, 5.781, -3.406], [-1.927, 9.634, -3.406], [-5.781, 7.708, -2.044], [1.927, 3.854, -2.044], [1.927, 7.708, -2.044], [-1.927, 3.854, -2.044], [-1.927, 7.708, -2.044], [-1.927, 11.561, -2.044], [-3.854, 3.854, -0.681], [-3.854, 7.708, -0.681], [-3.854, 11.561, -0.681], [0.0, 0.0, -0.681], [0.0, 3.854, -0.681], [0.0, 7.708, -0.681], [-3.854, 5.781, 0.681], [-3.854, 9.634, 0.681], [-3.854, 13.488, 0.681], [0.0, 1.927, 0.681], [0.0, 5.781, 0.681], [0.0, 9.634, 0.681], [1.927, 9.634, 2.044], [-1.927, 5.781, 2.044], [-1.927, 9.634, 2.044], [-5.781, 5.781, 2.044], [-5.781, 9.634, 2.044], [1.927, 5.781, 2.044], [-1.927, 3.854, 3.406], [-1.927, 7.708, 3.406], [-1.927, 11.561, 3.406], [-5.781, 7.708, 3.406], [1.927, 3.854, 3.406], [1.927, 7.708, 3.406], [0.0, 0.0, 4.769], [0.0, 3.854, 4.769], [0.0, 7.708, 4.769], [-3.854, 3.854, 4.769], [-3.854, 7.708, 4.769], [-3.854, 11.561, 4.769], [0.008, 1.916, 6.138], [-0.009, 5.796, 6.112], [-0.032, 9.616, 6.138], [-3.825, 5.788, 6.154], [-3.859, 9.622, 6.125], [-3.839, 13.502, 6.118], [1.918, 5.779, 7.436], [1.911, 9.61, 7.465], [-5.774, 5.833, 7.497], [-5.767, 9.622, 7.512], [-1.96, 9.544, 7.534], [-1.878, 5.854, 7.55], [-1.948, 3.845, 8.765], [-2.093, 11.545, 8.771], [1.882, 3.9, 8.822], [2.014, 7.654, 8.843], [-5.584, 7.73, 8.94], [-1.94, 7.712, 9.025], [-0.119, 11.637, 9.952], [-0.051, 3.698, 10.151], [-3.71, 15.23, 10.137], [-3.951, 11.596, 10.23], [-3.844, 7.845, 10.434], [1.186, 7.786, 11.028], [-4.21, 5.831, 11.293], [0.337, 9.955, 11.45], [-1.436, 8.1, 11.536], [-4.848, 9.612, 11.569], [0.578, 1.982, 11.871], [-3.317, 13.684, 11.986], [-0.506, 4.905, 12.089], [3.142, 7.843, 12.653], [-4.04, 11.669, 12.732], [-2.499, 5.998, 12.776], [-1.745, 2.96, 12.868], [-3.284, 8.918, 13.024], [0.19, 6.802, 13.193], [-5.267, 5.307, 13.27], [0.876, 3.668, 13.488], [-0.564, 9.823, 13.549], [2.238, 5.665, 14.134], [-3.273, 4.159, 14.349], [1.46, 8.728, 14.352], [-4.104, 7.169, 14.384], [-4.783, 10.162, 14.493], [-7.556, 7.819, 15.004], [-3.066, 12.334, 15.045], [-1.451, 6.294, 15.092], [-0.71, 3.173, 15.215], [-2.254, 9.321, 15.25], [-1.032, 11.407, 16.112], [-5.666, 6.687, 16.11], [-6.408, 9.718, 16.147], [0.555, 5.231, 16.059], [-0.198, 8.213, 16.102], [-3.718, 10.587, 16.777], [-4.47, 13.661, 16.58], [2.482, 8.974, 16.695], [-2.175, 4.462, 16.681], [-2.921, 7.429, 16.744], [-4.949, 8.515, 17.694], [-5.748, 11.667, 17.648], [1.233, 6.995, 17.679], [0.445, 10.102, 17.631], [-4.202, 5.472, 17.718], [-2.051, 11.061, 18.473], [-2.867, 14.119, 18.422], [0.251, 1.788, 18.468], [-0.514, 4.898, 18.413], [-1.264, 7.96, 18.444], [-3.31, 9.015, 19.425], [-4.104, 12.138, 19.413], [2.851, 7.486, 19.427], [-1.783, 2.882, 19.397], [-2.538, 5.937, 19.439], [-6.015, 8.24, 20.024], [0.911, 3.663, 19.996], [0.159, 6.712, 20.017], [-0.618, 9.797, 20.0], [-1.403, 12.905, 20.031], [-4.762, 10.279, 20.964], [2.186, 5.657, 21.004], [1.414, 8.745, 20.98], [-3.221, 4.105, 20.988], [-3.978, 7.19, 20.993], [-2.27, 9.315, 21.749], [-3.04, 12.396, 21.767], [-7.657, 7.783, 21.773], [-0.727, 3.163, 21.738], [-1.491, 6.23, 21.765], [-0.996, 11.304, 22.732], [-5.624, 6.701, 22.725], [-6.401, 9.828, 22.717], [0.54, 5.173, 22.741], [-0.233, 8.265, 22.722], [-3.698, 10.563, 23.324], [-4.468, 13.652, 23.332], [2.465, 9.046, 23.317], [-2.152, 4.382, 23.331], [-2.928, 7.482, 23.322], [-4.962, 8.554, 24.267], [-5.729, 11.64, 24.305], [1.201, 7.021, 24.285], [0.44, 10.084, 24.328], [-4.194, 5.449, 24.278], [-2.053, 11.023, 25.07], [-2.814, 14.126, 25.068], [0.259, 1.835, 25.054], [-0.507, 4.875, 25.081], [-1.287, 7.968, 25.054], [-3.319, 9.019, 26.043], [-4.088, 12.142, 26.027], [2.838, 7.532, 26.018], [-1.772, 2.827, 26.073], [-2.535, 5.931, 25.994], [-6.012, 8.278, 26.56], [0.901, 3.668, 26.687], [0.154, 6.775, 26.652], [-0.635, 9.762, 26.668], [-1.371, 12.825, 26.64]]}, "structure_relaxed_in_r2scan": {"lattice_angstrom": [[3.854, 7.707, 0.0], [-7.707, 7.707, 0.0], [-5.04, 0.902, 41.491]], "species": ["Ge", "Ge", "Ge", "Ge", "Ge", "Ge", "Ge", "Ge", "Ge", "Ge", "Rh", "Rh", "Rh", "Rh", "Rh", "Rh", "Rh", "Rh", "Rh", "Rh", "P", "P", "P", "P", "P", "Ga", "P", "Ga", "Ga", "Ga", "Ga", "Ga", "Ga", "Ga", "P", "P", "P", "P", "P", "P", "Ga", "Ga", "Ga", "Ga", "Ga", "Ga", "P", "P", "P", "P", "P", "P", "Ga", "Ga", "Ga", "Ga", "Ga", "Ga", "P", "P", "P", "P", "P", "P", "Ga", "Ga", "Ga", "Ga", "Ga", "Ga", "P", "P", "P", "P", "P", "P", "Ga", "Ga", "Ga", "Ga", "Ga", "Ga", "P", "P", "P", "P", "P", "P", "Ga", "Ga", "Ga", "Ga", "Ga", "Ga", "P", "P", "P", "P", "P", "P", "Ga", "Ga", "Ga", "Ga", "Ga", "Ga", "P", "P", "P", "P", "P", "P", "Ga", "Ga", "Ga", "Ga", "Rh", "Ga", "P", "P", "Ga", "P", "P", "P", "P", "Rh", "Rh", "Rh", "Rh", "Rh", "Rh", "Rh", "Rh", "Rh", "Ge", "Ge", "Ge", "Ge", "Ge", "Ge", "Ge", "Ge", "Ge", "Ge", "Rh", "Rh", "Rh", "Rh", "Rh", "Rh", "Rh", "Rh", "Rh", "Rh", "Ge", "Ge", "Ge", "Ge", "Ge", "Ge", "Ge", "Ge", "Ge", "Ge", "Rh", "Rh", "Rh", "Rh", "Rh", "Rh", "Rh", "Rh", "Rh", "Rh", "Ge", "Ge", "Ge", "Ge", "Ge", "Ge", "Ge", "Ge", "Ge", "Ge", "Rh", "Rh", "Rh", "Rh", "Rh", "Rh", "Rh", "Rh", "Rh", "Rh", "Ge", "Ge", "Ge", "Ge", "Ge", "Ge", "Ge", "Ge", "Ge", "Ge", "Rh", "Rh", "Rh", "Rh", "Rh", "Rh", "Rh", "Rh", "Rh", "Rh"], "cartesian_positions_angstrom": [[0.314, 9.419, -13.938], [1.021, 6.266, -13.979], [-5.857, 10.884, -13.925], [-4.347, 4.778, -13.954], [-5.147, 7.833, -13.81], [-2.613, 6.878, -13.238], [-4.189, 13.07, -13.19], [2.671, 8.342, -13.058], [-1.795, 3.816, -13.106], [-3.373, 9.955, -13.016], [0.199, 2.523, -12.225], [-1.23, 8.858, -12.187], [-0.617, 5.933, -12.23], [-2.068, 12.132, -12.107], [-6.812, 7.346, -11.956], [-4.872, 11.318, -11.595], [-3.89, 7.91, -11.455], [1.955, 6.31, -11.457], [-3.3, 5.081, -11.477], [1.259, 9.929, -11.376], [0.614, 4.399, -10.911], [-0.802, 10.7, -10.813], [0.327, 7.791, -10.762], [-5.179, 6.197, -10.702], [0.21, 1.222, -10.346], [-3.706, 13.088, -10.315], [-3.99, 9.765, -10.093], [-1.972, 7.076, -10.091], [-1.591, 4.313, -9.861], [2.042, 9.284, -9.041], [-2.014, 9.979, -8.874], [1.99, 5.744, -8.879], [-5.87, 9.598, -8.792], [-5.968, 5.865, -8.514], [-1.911, 7.845, -7.739], [-1.852, 3.632, -7.602], [1.909, 3.845, -7.497], [1.903, 7.598, -7.463], [-1.89, 11.649, -7.31], [-5.807, 7.793, -7.326], [-0.055, 0.003, -6.07], [-0.012, 3.852, -6.148], [-0.07, 7.704, -6.195], [-3.743, 3.848, -6.13], [-3.768, 7.716, -6.176], [-3.892, 11.562, -6.093], [0.0, 1.927, -4.769], [0.0, 5.781, -4.769], [0.0, 9.634, -4.769], [-3.854, 5.781, -4.769], [-3.854, 9.634, -4.769], [-3.854, 13.488, -4.769], [-5.781, 5.781, -3.406], [-5.781, 9.634, -3.406], [1.927, 5.781, -3.406], [-1.927, 1.927, -3.406], [-1.927, 5.781, -3.406], [-1.927, 9.634, -3.406], [-5.781, 7.708, -2.044], [1.927, 3.854, -2.044], [1.927, 7.708, -2.044], [-1.927, 3.854, -2.044], [-1.927, 7.708, -2.044], [-1.927, 11.561, -2.044], [-3.854, 3.854, -0.681], [-3.854, 7.708, -0.681], [-3.854, 11.561, -0.681], [0.0, 0.0, -0.681], [0.0, 3.854, -0.681], [0.0, 7.708, -0.681], [-3.854, 5.781, 0.681], [-3.854, 9.634, 0.681], [-3.854, 13.488, 0.681], [0.0, 1.927, 0.681], [0.0, 5.781, 0.681], [0.0, 9.634, 0.681], [1.927, 9.634, 2.044], [-1.927, 5.781, 2.044], [-1.927, 9.634, 2.044], [-5.781, 5.781, 2.044], [-5.781, 9.634, 2.044], [1.927, 5.781, 2.044], [-1.927, 3.854, 3.406], [-1.927, 7.708, 3.406], [-1.927, 11.561, 3.406], [-5.781, 7.708, 3.406], [1.927, 3.854, 3.406], [1.927, 7.708, 3.406], [0.0, 0.0, 4.769], [0.0, 3.854, 4.769], [0.0, 7.708, 4.769], [-3.854, 3.854, 4.769], [-3.854, 7.708, 4.769], [-3.854, 11.561, 4.769], [0.014, 1.919, 6.134], [-0.004, 5.799, 6.117], [-0.036, 9.614, 6.143], [-3.83, 5.789, 6.15], [-3.85, 9.62, 6.134], [-3.841, 13.501, 6.118], [1.926, 5.787, 7.443], [1.915, 9.599, 7.451], [-5.774, 5.817, 7.494], [-5.763, 9.625, 7.512], [-1.96, 9.529, 7.557], [-1.888, 5.858, 7.537], [-1.933, 3.842, 8.736], [-2.064, 11.542, 8.79], [1.904, 3.906, 8.827], [2.035, 7.67, 8.85], [-5.592, 7.721, 8.914], [-1.915, 7.688, 9.059], [-0.074, 11.641, 9.948], [-0.046, 3.732, 10.127], [-3.696, 15.275, 10.154], [-3.927, 11.732, 10.238], [-3.853, 7.872, 10.437], [1.18, 7.77, 11.03], [-4.167, 5.834, 11.284], [0.347, 9.96, 11.454], [-1.414, 8.049, 11.527], [-4.853, 9.669, 11.573], [0.527, 2.009, 11.84], [-3.385, 13.657, 11.976], [-0.529, 4.901, 12.074], [3.135, 7.832, 12.632], [-4.041, 11.638, 12.739], [-2.506, 6.006, 12.785], [-1.71, 2.894, 12.825], [-3.283, 8.908, 12.998], [0.19, 6.758, 13.19], [-5.284, 5.36, 13.215], [0.878, 3.689, 13.461], [-0.522, 9.787, 13.558], [2.238, 5.67, 14.181], [-3.272, 4.145, 14.326], [1.48, 8.688, 14.362], [-4.126, 7.191, 14.399], [-4.771, 10.154, 14.513], [-7.568, 7.826, 15.019], [-3.059, 12.349, 15.084], [-1.467, 6.302, 15.112], [-0.7, 3.174, 15.222], [-2.25, 9.334, 15.243], [-1.031, 11.4, 16.099], [-5.679, 6.698, 16.123], [-6.413, 9.71, 16.141], [0.54, 5.233, 16.052], [-0.208, 8.228, 16.096], [-3.721, 10.555, 16.778], [-4.491, 13.679, 16.581], [2.473, 8.99, 16.691], [-2.187, 4.457, 16.666], [-2.936, 7.443, 16.734], [-4.966, 8.514, 17.719], [-5.756, 11.661, 17.64], [1.208, 7.0, 17.674], [0.426, 10.098, 17.636], [-4.214, 5.464, 17.713], [-2.047, 11.062, 18.474], [-2.865, 14.118, 18.439], [0.264, 1.794, 18.474], [-0.514, 4.9, 18.415], [-1.267, 7.968, 18.447], [-3.304, 9.022, 19.429], [-4.098, 12.123, 19.411], [2.852, 7.496, 19.409], [-1.777, 2.885, 19.39], [-2.538, 5.939, 19.433], [-6.008, 8.241, 20.029], [0.917, 3.662, 19.989], [0.163, 6.72, 20.006], [-0.611, 9.803, 20.003], [-1.396, 12.893, 20.03], [-4.756, 10.285, 20.965], [2.199, 5.664, 20.989], [1.422, 8.752, 20.97], [-3.21, 4.109, 20.984], [-3.969, 7.195, 20.99], [-2.281, 9.313, 21.751], [-3.051, 12.405, 21.776], [-7.669, 7.785, 21.762], [-0.734, 3.167, 21.737], [-1.504, 6.231, 21.756], [-1.003, 11.304, 22.733], [-5.634, 6.715, 22.722], [-6.411, 9.831, 22.712], [0.53, 5.192, 22.73], [-0.242, 8.255, 22.716], [-3.705, 10.565, 23.324], [-4.475, 13.678, 23.338], [2.458, 9.038, 23.313], [-2.159, 4.388, 23.329], [-2.937, 7.477, 23.325], [-4.971, 8.561, 24.264], [-5.728, 11.657, 24.282], [1.193, 7.022, 24.282], [0.436, 10.079, 24.31], [-4.208, 5.451, 24.26], [-2.05, 11.026, 25.064], [-2.797, 14.152, 25.074], [0.27, 1.846, 25.031], [-0.495, 4.885, 25.074], [-1.286, 7.97, 25.045], [-3.314, 9.029, 26.054], [-4.082, 12.146, 26.039], [2.847, 7.543, 26.019], [-1.761, 2.82, 26.078], [-2.538, 5.921, 25.993], [-6.007, 8.331, 26.568], [0.918, 3.657, 26.664], [0.149, 6.774, 26.644], [-0.628, 9.756, 26.639], [-1.372, 12.821, 26.626]]}}], "notes_on_the_results": {"notes": ["in cells 1 and 3 the two interfaces together are rich in the semiconductor's anions, as the search could choose among a face's endings and add atoms; a real contact with fewer to draw on could have another barrier", "in 1 of its 3 cells the two crystals have mixed, so the interface isn't abrupt: the barrier there is that of the mixed layer found, and not of the contact's own crystal and face, and the interface energy includes the heat of that reaction, as far as this thin cell and short search let it go", "the search could add or remove atoms at the chemical potentials given, as if from a reservoir, and the interface energy includes what that gained; had the two crystals been their only source, with pure elements left over, the same cells would give 1.56 J/m², or less if those elements reacted in turn", "the learned potential has this contact's own cell up to 4% from r²SCAN's, so its choice of cells, and the strain energy that the interface energy rests on, are less sure"]}, "run_times": ["structure search with the learned potential PET-MAD, 3 runs (171 to 214 atoms): 817 to 1,156 s each on 16 vCPUs (AMD EPYC).", "r²SCAN relaxation in our DFT code, 2 runs (214 atoms): 398 to 958 s each on 60 vCPUs (AMD EPYC, Intel Xeon).", "r²SCAN single point in our DFT code (214 atoms): 753 s on 60 vCPUs (Intel Xeon).", "r²SCAN relaxation in our DFT code (171 atoms): 406 s on 16 vCPUs (AMD EPYC).", "r²SCAN single point in our DFT code (171 atoms): 170 s on 16 vCPUs (Intel Xeon).", "r²SCAN single point in our DFT code (214 atoms): 309 s on 60 vCPUs (Intel Xeon)."]}